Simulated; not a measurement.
{"formula": "PdTe2Se", "space_group": "P-1", "property": "plasma frequency and Fermi velocity", "method": {"name": "r²SCAN+rVV10", "program": "The DFT code and BoltzTraP2 26.3.1", "known_error": "In our tests on 28 metals, its plasma frequencies missed the measured ones by 13% in the median and were mostly too high, most of all in the magnets Fe and FeSn, at 1.7 and 2.6 times the measured."}, "notes": ["BoltzTraP2 interpolated the bands from 505 irreducible k-points. The sums over the Fermi surface are at 300 K, without spin–orbit coupling. The plasma frequency is Drude's, unscreened. All electrons are taken to have one mean free path λ, which isn't calculated. Correlations that make electrons heavier are left out."], "values": {"plasma_frequency_eV": 1.8, "rms_fermi_velocity_1e5_m_per_s": 3.33, "resistivity_times_mean_free_path_1e-16_ohm_m2": 54.0, "lowest_plasma_frequency_eV": 1.52, "highest_plasma_frequency_eV": 2.11, "resistivity_times_mean_free_path_along_best_axis_1e-16_ohm_m2": 42.5, "resistivity_times_mean_free_path_along_worst_axis_1e-16_ohm_m2": 73.9}, "structure": {"cell": {"a": 4.088, "b": 6.932, "c": 7.974, "alpha": 101.88, "beta": 92.6, "gamma": 92.51}, "sites": [["Pd", "1a", 0, 0, 0], ["Pd", "1e", 0.5, 0.5, 0], ["Te", "2i", 0.0037, 0.3711, 0.1722], ["Te", "2i", 0.4587, 0.129, 0.8175], ["Se", "2i", 0.0934, 0.168, 0.5386]], "relaxed_in": "r²SCAN+rVV10", "starting_structure": "a calculated one from the Alexandria database"}, "ground_state": {"method": "r²SCAN+rVV10", "program": "dft", "energy_above_hull_meV_per_atom": 104, "magnetic_order": "none"}, "notes_on_the_results": {"notes": ["The plasma frequency is 2.11 eV at 16° from [1−11], 1.72 at 29° from [10−1] and 1.52 at 23° from [011], with a root mean square of 1.80. On their own k-mesh, these sums have 0.31 states per eV and atom at the Fermi level.", "The resistivity times λ is 42.5 × 10⁻¹⁶ Ω m² at 17° from [1−11], 54.1 at 21° from [10−1] and 73.9 at 23° from [111], with a harmonic mean of 54.0."]}, "run_times": {"this_property": ["r²SCAN+rVV10 single point with band energies, 3 runs (8 atoms, 240 k-points): from 14 s (bands at 182 k-points) to 18 s (bands at 320 k-points) on 16 vCPUs (AMD EPYC), summing to 48 s.", "BoltzTraP2, band interpolation and Boltzmann transport, 2 runs (8 atoms, 5 bands): 3 s (182 irreducible k-points) and 4 s (505 irreducible k-points) on 4 vCPUs (Intel Xeon).", "Together these used 13 vCPU-minutes."]}}